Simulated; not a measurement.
{"formula": "BaY4Si3O13", "space_group": "P6_3", "property": "refractive index and optical absorption", "method": {"name": "r²SCAN by independent particles, moved to HSE06's gap, without excitons, local fields, phonons or spin–orbit coupling", "program": "dft", "known_error": "In our tests on 54 crystals with direct gaps over 1.2 eV, it missed the refractive index measured below the gap by 3% on average, while Abbe numbers were about a quarter too high, and absorption near the edge was often only half the measured."}, "notes": ["The onsets share the error of HSE06's gap. In our tests on 19 crystals other than halides to which it gave over 6 eV, HSE06 missed the measured gap, mostly an edge of absorption, by 0.65 eV on average, and was usually too narrow.", "The remaining notes are on the crystal's structure and ground state.", "The gap in r²SCAN is typically 20 to 30% too narrow, by our tests."], "values": {"refractive_index_at_long_wavelengths": 1.81, "electronic_permittivity": 3.28, "refractive_index_at_589_nm": 1.83, "refractive_index_at_589_nm_by_polarisation": {"across c": 1.84, "along c": 1.82}, "birefringence_at_long_wavelengths": 0.02, "birefringence_at_589_nm": 0.021, "abbe_number": 57, "onset_of_direct_absorption_at_1_per_μm_eV": 6.71, "onset_above_band_gap_eV": 0.47, "onset_of_direct_absorption_at_10_per_μm_eV": 7.19, "direct_absorption_at_589_nm_per_μm": 0, "efficiency_of_an_ideal_solar_cell_0.5_μm_thick_by_direct_absorption_percent": 0.0}, "structure": {"cell": {"a": 9.41, "c": 7.017}, "sites": [["Ba", "2b", "1/3", "2/3", -0.0034], ["Y", "2b", "1/3", "2/3", 0.4982], ["Y", "6c", 0.005, 0.7709, 0.2453], ["Si", "6c", 0.0213, 0.6349, 0.7493], ["O", "2a", 0, 0, 0.2672], ["O", "6c", 0.1009, 0.7571, 0.9317], ["O", "6c", 0.0699, 0.7604, 0.5691], ["O", "6c", 0.1068, 0.5229, 0.7112], ["O", "6c", 0.1756, 0.4708, 0.2818]], "relaxed_in": "r²SCAN", "starting_structure": "a guess, made by putting other elements into a known structure and scaling its cell"}, "ground_state": {"method": "r²SCAN", "program": "dft", "energy_above_hull_meV_per_atom": 23, "magnetic_order": "none"}, "notes_on_the_results": {"notes": ["Every transition is moved up by 1.05 eV, which makes the least direct gap 6.25 eV, as in HSE06. That is also its band gap, to within 0.02 eV.", "The transition across r²SCAN's least direct gap, at Γ, is forbidden or nearly so: its Kane energy 2|p|²/m is under 0.01 eV. The first transition at that point whose mean Kane energy is 1 eV or more lies 1.30 eV higher.", "Direct absorption that is under 1 per μm, but can still matter in a thick piece, begins at the least direct gap of 6.25 eV.", "Some polarisation reaches 1 per μm at 6.59 eV, and at 6.71 eV all of them do, a spread of 0.12 eV. By axis, it is first reached at 6.71 eV across c and 6.59 eV along c. In between, the strongest absorption falls back to 1.1 per μm, at 6.71 eV.", "Up to 13 eV, the mean ε₂, smoothed by 0.1 eV, has a peak of 4.7 at 10.1 eV."]}, "run_times": {"this_property": ["HSE06 single point with band energies (42 atoms, 12 k-points, bands at 4 k-points): 52 s on 16 vCPUs (AMD EPYC).", "r²SCAN single point with independent-particle optics (42 atoms, 36 k-points, 313 bands, k·p interpolation between the k-points): 4.2 min on 4 vCPUs (AMD EPYC).", "r²SCAN single point with independent-particle optics (42 atoms, 36 k-points, 1 k-point for the optics, 126 empty bands): 96 s on 4 vCPUs (AMD EPYC).", "Together these used 37 vCPU-minutes."]}}